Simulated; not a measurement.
{"formula": "C20H17N3O3", "space_group": "P1", "property": "spin–orbit splittings at the band edges", "method": {"name": "r²SCAN with spin–orbit coupling", "program": "dft", "known_error": "In our tests on 11 semiconductors with no atom heavier than tellurium, r²SCAN's split-off energies were typically 5% under the measured ones (in Carrier and Wei, arXiv:cond-mat/0403409), while its gaps are usually too narrow, and its spin splittings have had only one test against measurement (Sakano et al., arXiv:1205.3005)."}, "notes": ["The bands, and so the gap, were made self-consistent with spin–orbit coupling, with no atom moved.", "Coordinates of k are in the reciprocal axes of the conventional cell.", "The remaining notes are on the crystal's structure and ground state.", "In a crystal of molecules, the gap in r²SCAN+rVV10 was typically 35 to 45% narrower than by G₀W₀ in our tests."], "values": {"r²SCAN_gap_without_the_coupling_eV": 3.16, "r²SCAN_gap_with_the_coupling_eV": 3.16, "valence_top_at": "zone-boundary point k = (0, 0.5, 0)", "conduction_bottom_at": "near k = (0.17, 0.44, 0.65)", "valence_spin_splitting_meV": 0, "valence_spin_splitting_coefficient_α_eV_Å": "under 0.05", "conduction_spin_splitting_meV": 0}, "structure": {"cell": {"a": 5.413, "b": 8.821, "c": 9.292, "alpha": 68.12, "beta": 79.55, "gamma": 82}, "sites": [["C", "1a", 0, 0, 0], ["C", "1a", 0.0194, 0.1778, 0.5335], ["C", "1a", 0.1089, 0.2613, -0.0042], ["C", "1a", 0.1073, 0.6894, 0.535], ["C", "1a", 0.134, 0.6894, 0.3832], ["C", "1a", 0.2113, 0.9865, 0.8944], ["C", "1a", 0.271, 0.7725, 0.5732], ["C", "1a", 0.3204, 0.2471, 0.8903], ["C", "1a", 0.3204, 0.7738, 0.2697], ["C", "1a", 0.3717, 0.1115, 0.8418], ["C", "1a", 0.4539, 0.861, 0.4598], ["C", "1a", 0.4765, 0.864, 0.306], ["C", "1a", 0.6031, 0.2211, 0.2283], ["C", "1a", 0.6027, 0.3679, 0.4094], ["C", "1a", 0.6715, 0.952, 0.1864], ["C", "1a", 0.6967, 0.3965, 0.5255], ["C", "1a", 0.7159, 0.2441, 0.3545], ["C", "1a", 0.9066, 0.3013, 0.5879], ["C", "1a", 0.9241, 0.1487, 0.4175], ["C", "1a", 0.9527, 0.1332, 0.0512], ["H", "1a", -0.0397, 0.6248, 0.6237], ["H", "1a", 0.0113, 0.6212, 0.3541], ["H", "1a", 0.0684, 0.3652, 0.0342], ["H", "1a", 0.1821, 0.1032, 0.5818], ["H", "1a", 0.2522, 0.8813, 0.8584], ["H", "1a", 0.2565, 0.7675, 0.6925], ["H", "1a", 0.3457, 0.7711, 0.1524], ["H", "1a", 0.4503, 0.3424, 0.8463], ["H", "1a", 0.4108, 0.1845, 0.2711], ["H", "1a", 0.5417, 0.1034, 0.7622], ["H", "1a", 0.44, 0.4419, 0.3604], ["H", "1a", 0.5828, 0.9229, 0.4918], ["H", "1a", 0.5946, 0.3372, 0.129], ["H", "1a", 0.6062, 0.4929, 0.5675], ["H", "1a", 0.8032, 0.7799, 0.0721], ["H", "1a", 0.9811, 0.3228, 0.6787], ["H", "1a", 1.0123, 0.0505, 0.3773], ["O", "1a", 0.6516, 0.5446, 0.8684], ["O", "1a", 0.7453, 0.7941, 0.8118], ["O", "1a", 0.7751, 0.6121, 0.0448], ["N", "1a", 0.7231, 0.6513, 0.9056], ["N", "1a", 0.743, 0.1003, 0.1656], ["N", "1a", 0.8196, 0.8924, 0.0848]], "relaxed_in": "r²SCAN+rVV10", "starting_structure": "a measured one from the Crystallography Open Database"}, "ground_state": {"method": "r²SCAN+rVV10", "program": "dft", "energy_above_hull_meV_per_atom": 275, "magnetic_order": "none"}, "notes_on_the_results": {"notes": ["Without the coupling, neither edge is a threefold level that lies clear of the other bands, so no split-off energy is given.", "Spins at the valence edge: the band's two branches lie within 1 meV of each other. Near the zone-boundary point k = (0, 0.5, 0) they have no splitting that is linear in k, or one with a coefficient under 0.05 eV Å.", "Spins at the conduction edge: the band's two branches lie within 1 meV of each other. The edge is a valley away from the k-points at which time reversal makes them meet, so it has no linear coefficient.", "The remaining notes are on the crystal's structure and ground state.", "Its volume ends 10% smaller than in the measured structure from which it began. The calculation leaves out thermal and zero-point expansion."]}, "run_times": {"this_property": ["r²SCAN single point, 2 runs (43 atoms): 10 s (30 k-points) and 21 s (112 k-points) on 16 vCPUs (AMD EPYC).", "r²SCAN single point with band energies, 2 runs (43 atoms, 30 k-points): 20 s (bands at 84 k-points) and 24 s (bands at 113 k-points) on 16 vCPUs (AMD EPYC).", "r²SCAN+SOC single point with band energies (43 atoms, 30 k-points, with a search for the band edges over many further k-points): 1.7 min on 16 vCPUs (AMD EPYC).", "Together these used 48 vCPU-minutes."]}}